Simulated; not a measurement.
{"formula": "BaTi(BO3)2", "space_group": "R-3", "property": "point defect", "of": {"defect": "K on Ba's site"}, "method": {"name": "r²SCAN supercell at one k-point, searched from several starting structures in PBEsol, corrected for its size, and set against HSE06's band edges", "program": "VASP 6.6.1, with our DFT code for the band edges and the permittivity, and pydefect 0.10.1 for the correction", "known_error": "Twenty-four acceptors' levels were 0.26 eV from measured ones on average, and mostly too deep; formation energies were 0.5 eV off for Schottky and Frenkel pairs, nearly all in halides, and a like calculation of neutral oxygen vacancies was 0.8 eV off."}, "notes": ["Charges from +1 to −1 were calculated, in a supercell of 80 atoms whose images lie 10.1 Å apart. There, at one mean-value k-point, away from Γ, VASP relaxed eight defect structures with PBEsol, and then, with r²SCAN, the best at each charge that the defect held. A relaxation stops, often at its first step in the second functional, once it is predicted to gain under 4 meV more in the first or 8 meV in the second, and that gain is counted. One that runs out of steps may have up to 50 meV left. The size correction (after Kumagai and Oba) uses a static permittivity of 15.0 to 17.6 by axis.", "Only the nearest neighbours are listed, so longer bonds may be left out.", "The remaining notes are on the crystal's structure and ground state.", "The gap in r²SCAN is typically 20 to 30% too narrow, by our tests."], "caution": "Some of these results are doubtful; see the notes after them.", "values": {"stable_charges": null, "transition_levels": null, "formation_energy_with_fermi_level_at_valence_band_top_eV": null, "formation_energy_with_fermi_level_in_mid_gap_eV": null}, "structure": {"cell": {"a": 5.039, "c": 16.418}, "sites": [["Ba", "3a", 0, 0, 0], ["Ti", "3b", 0, 0, 0.5], ["B", "6c", 0, 0, 0.2339], ["O", "18f", 0.0239, 0.4671, 0.9035]], "relaxed_in": "r²SCAN", "starting_structure": "a measured one from the Crystallography Open Database"}, "ground_state": {"method": "r²SCAN", "program": "our DFT code", "energy_above_hull_meV_per_atom": 0, "magnetic_order": "none"}, "notes_on_the_results": {"notes": ["The perfect crystal gains by a distortion that a defect or a carrier set off in another calculation, so it is probably unstable at 0 K, and these numbers are for the undistorted form.", "The band edges are HSE06's, by our DFT code, 4.2 eV apart. Aligned by the mean electrostatic potential, HSE06's valence-band top lies 0.79 eV below r²SCAN's, and its conduction-band bottom 0.56 eV above r²SCAN's, whose gap is 2.89 eV with the supercell's settings. Unless it is said below, a deep level stays put while those edges move, so its depth changes by that edge's shift.", "The defect's levels aren't settled, since at a charge of +1 the whole cell rearranged. Started from the same rearrangement, the perfect supercell gains nothing that matters in PBEsol, so the rearrangement is the defect's own, and reaches too far for this cell.", "The study goes on without counting those runs of the defect, so none of the numbers below is settled. That leaves no calculated state at a charge of +1, though one there may be stable. It may lie far lower, so any formation energy below may be far too high, and any charge beyond those that were calculated is a guess. As the Fermi level rises through the gap, the defect's charge goes from 0 to −1. (0/−1) lies 0.75 eV above the valence-band top and 3.49 eV below the conduction-band bottom: its hole traps itself on a single O (one with 1 B, 1 Ba, 1 K and 1 Ti neighbours). That comes from the closed shell's own orbital, counted from the band edge, which avoids the self-interaction that spreads such a carrier. This level moves with that edge, so HSE06's shift is no part of its depth.", "At a charge of −1, it has 12 O at 2.81 to 3.22 Å and 6 B at 3.33 Å, where Ba had 12 O at 2.79 to 3.17 Å and 6 B at 3.34 Å. At a charge of 0 the defect has the trapped hole. 62% of its orbital is on one O, with 23% in all on two more O nearby. The first O's bond to B, of 1.37 Å, hardly changes, its bond to Ti, of 1.92 Å, lengthens by 0.26 Å, its bond to K, of 2.81 Å, lengthens by 0.07 Å, and its bond to Ba, of 3.19 Å, lengthens by 0.10 Å.", "Formation energy, not settled: 0.41 eV with the Fermi level in mid-gap (1.78 eV at the valence-band top and −1.71 eV at the conduction-band bottom), under the conditions of growth that favour the defect most, with chemical potentials, counted from the elements at 0 K, of −2.95 eV for K and −6.17 eV for Ba, in equilibrium with O₂ gas at 1000 K and 1 bar, solid BaB₄O₇ from the Materials Project, solid K₂Ti₆O₁₃ from the Materials Project and solid KBaB₅O₉ from the Materials Project. Where the energy is below zero, the defect would form until it had moved the Fermi level.", "At a charge of 0 the defect can capture an electron from the conduction-band bottom, which frees 3.49 eV. Its luminescence isn't settled, since its levels aren't, so these numbers are only for information. The atoms then move, by 3.7 amu^½ Å in mass-weighted distance, and give 1.21 eV to phonons, so the emission peaks at 2.28 eV. Of that relaxation, 0.35 eV is the correction for the cell's size, mostly for the ions' polarisation beyond it. The motion and its forces are only those within the cell. By the forces that set off that motion, the phonons' mean energy is 78 meV, and so the Huang–Rhys factor is 16. That makes the band 0.72 eV wide at half its height in the cold, and 0.76 eV at 300 K. The two states' parabolas cross 1.1 eV up, which is the classical barrier to capture without light. Any error in HSE06's gap passes into these energies.", "At a charge of +1 at least one starting structure didn't settle, or rearranged the whole cell, and is left out.", "These further numbers aren't settled. A state at a charge of +1 isn't counted, since the whole cell rearranged. If it is counted, then by r²SCAN's own states, at +1 and −1, without the trapped one, (+1/−1) lies 0.28 eV above the valence-band top."]}, "run_times": {"this_property": ["Our DFT code, r²SCAN single point (10 atoms, 81 k-points): 4 s on 4 vCPUs (Intel Xeon 6975P-C).", "Our DFT code, HSE06 single point with band energies (10 atoms, 81 k-points, bands at 1 k-point): 4.9 min on 16 vCPUs (AMD EPYC).", "Our DFT code, r²SCAN single point with band energies (10 atoms, 196 k-points, bands at 4 k-points): 7 s on 4 vCPUs (AMD EPYC).", "Our DFT code, r²SCAN DFPT Γ-point phonons, permittivity and Born charges with their ground state (10 atoms, 162 k-points, further k-points of its own for the field's response): 4 s on one H100 GPU.", "pydefect, finite-size charge corrections, 16 runs: 2 to 5 s each on 4 vCPUs, summing to 40 s.", "Its runs, timed or not, include those on the perfect crystal, and any on an element, but not those behind its hull of competing phases."]}}